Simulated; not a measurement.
{"material": "amorphous Sn₆₈Ga₃₂ oxide", "family": "amorphous oxide semiconductors", "design": {"base": "Sn", "second": "Ga", "second_percent": 32, "third": null, "third_percent": 0, "fourth": null, "fourth_percent": 0}, "nominal_atomic_percent": {"Ga": 11.27, "O": 64.79, "Sn": 23.94}, "method": "The learned potential PET-MAD-S 1.6 cooled 6 melts of about 100 atoms (starting temperature 3400 to 4000 K) at 75 to 88 K/ps, with its pressure corrected to DFT's, to 45% of their starting temperature, and then to 300 K in a few ps. r²SCAN+rVV10 then relaxed each glass's atoms and volume at 0 K. Springs kept the hot anions from pairing. So fast a quench leaves more disorder than a real glass has, and the composition may really crystallise or unmix. VASP then calculated the cells in r²SCAN+rVV10 at one k-point, without spin. A cell counts as relaxed if no force is over 0.15 eV/Å. A learned potential proposes how the ions follow a strain or a field, and directions in which it slides are pinned. That can leave one cell's modulus a fifth too high. The moduli are Voigt's averages, an upper bound. Neighbours are counted within 1.32 times the cation's usual distance to its three nearest anions, and their means are over the cations. The mean bond length averages each kind of bond's median. The formation energy is from the elements' crystals and molecules, whose runs had their own cutoff and k-meshes, with no correction. The electrons' responses are plain r²SCAN's. ε∞ is from our DFT code, by perturbation theory on a 3×3×3 mesh, with the cells as VASP had relaxed them. The ions' part of κ is VASP's, with Born charges from a finite field at one k-point. The spectrum is VASP's, of independent electrons on a 3×3×3 mesh, with the empty bands raised by HSE06's shift. Tauc's line is fitted where α is 30,000 to 200,000 per cm, and no gap is given where it ends well below the cells' lowest transitions. The index is at 633 nm, from our DFT code's ε∞, with that spectrum's dispersion.", "check_against_measurements": {"summary": "Against measurements on dense films and bulk glasses of oxides and oxynitrides, this method's mean error, and its root-mean-square error in a change, were: density 1% low and 5% (45 cases); Young's modulus 18% low and 21% (29 cases); index 1% high and 3% (34 cases); dielectric constant κ 3% low and 37% (76 cases); Tauc gap 13% low and 23% (31 cases, and 1 with no value). Over amorphous materials of all sorts, they were 1% high and 2% for 50 bond lengths, and 1% high and 13% for 53 coordination numbers. No formation energy or thermal conductivity was compared. Those cases had ε∞ from VASP's finite field at one k-point, so the index and κ with our DFT code's ε∞ haven't been compared with measurements.", "properties": {"density": {"bar": "met", "least_change_taken_as_resolved": "12%"}, "Young's modulus": {"bar": "missed, with an error in a change of 21% (23% among films), against a bar of 11% and 64% for predicting no change", "least_change_taken_as_resolved": "26%"}, "refractive index": {"bar": "missed, with an error in a change of 4.1% among films, against a bar of 3.5% and 19% for predicting no change", "least_change_taken_as_resolved": "7%"}, "dielectric constant κ": {"bar": "missed, with an error in a change of 37% (45% among films), against a bar of 15% and 90% for predicting no change", "least_change_taken_as_resolved": "57%"}, "mean bond length": {"bar": "missed, with an error in a change of 2.7% among films, against a bar of 2% and 22% for predicting no change", "least_change_taken_as_resolved": "4%"}, "mean coordination number": {"bar": "missed, with an error in a change of 13% (15% among films), against a bar of 10% and 69% for predicting no change", "least_change_taken_as_resolved": "17%"}}}, "density_g_per_cm3": {"mean": 6.179, "standard_error": 0.076, "cells": 6}, "youngs_modulus_gpa": {"mean": 124.427, "standard_error": 6.04, "cells": 6}, "refractive_index": {"mean": 2.067, "standard_error": 0.016, "cells": 4}, "static_dielectric_constant": {"mean": 13.466, "standard_error": 0.577, "cells": 4}, "tauc_gap_ev": {"mean": 2.461, "standard_error": 0.052, "cells": 4}, "mean_coordination": {"mean": 5.542, "standard_error": 0.032, "cells": 6}, "mean_bond_length_angstrom": {"mean": 2.02, "standard_error": 0.003, "cells": 6}, "formation_energy_ev_per_atom": {"mean": -1.799, "standard_error": 0.005, "cells": 6}, "reuss_lower_bound_on_youngs_modulus_gpa": 112.171, "neighbours": {"Ga": {"O": {"number": 4.868, "median_distance_angstrom": 1.912}}, "O": {"Ga": {"number": 0.849, "median_distance_angstrom": 1.912}, "Sn": {"number": 2.164, "median_distance_angstrom": 2.063}}, "Sn": {"O": {"number": 5.861, "median_distance_angstrom": 2.063}}}, "spectrum": {"note": "Near and below the gap it includes the defect states that so fast a quench leaves.", "photon_energy_ev": [1.5, 2.0, 2.5, 3.0, 3.5, 4.0, 4.5, 5.0, 5.5], "epsilon_2": [0.0, 0.0, 0.019, 0.142, 0.416, 0.728, 1.038, 1.302, 1.485]}, "notes_on_the_results": {"remarks": ["HSE06's highest filled and lowest empty levels at Γ, which may be a defect's, lie 2.32, 2.53, 2.36, 2.24 eV apart in the cells. It puts the six levels on each side of the gap 1.14 eV further apart, on average, than r²SCAN does.", "Tauc's line is fitted to the cells' mean r²SCAN spectrum of independent electrons, raised by that much, where α is 30,000 to 200,000 cm⁻¹. α first reaches 10,000 cm⁻¹ at 3.00 eV and 100,000 cm⁻¹ at 4.40 eV.", "The cells' own indices are 2.105, 2.066, 2.027, 2.069, and those cells' mean density is 6.126 g/cm³."]}, "run_times": ["r²SCAN response to a field in our DFT code, 4 runs (97 to 102 atoms): 28 to 31 s each on one H100."]}